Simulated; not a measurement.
{"formula": "Ag2PdSnF8", "space_group": "P-1", "property": "spin–orbit splittings at the band edges", "method": {"name": "r²SCAN with spin–orbit coupling", "program": "dft", "known_error": "In our tests on 11 semiconductors with no atom heavier than tellurium, r²SCAN's split-off energies were typically 5% under the measured ones (in Carrier and Wei, arXiv:cond-mat/0403409), while its gaps are usually too narrow, and its spin splittings have had only one test against measurement (Sakano et al., arXiv:1205.3005)."}, "notes": ["The bands, and so the gap, were made self-consistent with spin–orbit coupling, with no atom moved.", "The crystal has an inversion, which with time reversal keeps every level twofold, so no band's spins are split.", "Coordinates of k are in the reciprocal axes of the conventional cell.", "The remaining notes are on the crystal's structure and ground state.", "r²SCAN puts Cu's and Ag's filled d levels too high, so such a compound's gap is typically 1 to 2 eV too narrow, and can close."], "values": {"r²SCAN_gap_without_the_coupling_eV": 1.33, "r²SCAN_gap_with_the_coupling_eV": 1.31, "valence_top_at": "Γ", "conduction_bottom_at": "near k = (0.48, 0.48, −0.42)", "valence_spin_splitting_meV": 0, "valence_spin_splitting_coefficient_α_eV_Å": 0, "conduction_spin_splitting_meV": 0, "conduction_spin_splitting_coefficient_α_eV_Å": 0}, "structure": {"cell": {"a": 4.857, "b": 5.251, "c": 7.202, "alpha": 84.71, "beta": 87.82, "gamma": 85.19}, "sites": [["Ag", "2i", 0.4342, 0.5109, 0.7518], ["Pd", "1a", 0, 0, 0], ["Sn", "1b", 0, 0, 0.5], ["F", "2i", 0.1357, 0.1256, 0.7376], ["F", "2i", 0.1197, 0.2972, 0.3445], ["F", "2i", 0.3076, 0.7352, 1.0121], ["F", "2i", 0.3519, 0.7965, 0.461]], "relaxed_in": "r²SCAN", "starting_structure": "a calculated one from the Alexandria database"}, "ground_state": {"method": "r²SCAN", "program": "dft", "energy_above_hull_meV_per_atom": 48, "magnetic_order": "none"}, "notes_on_the_results": {"notes": ["Without the coupling, neither edge is a threefold level that lies clear of the other bands, so no split-off energy is given."]}, "run_times": {"this_property": ["r²SCAN+SOC single point with band energies (12 atoms, 60 k-points, with a search for the band edges over many further k-points): 14 s on 16 vCPUs (AMD EPYC)."]}}